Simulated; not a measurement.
{"formula": "BaAu2GeSe2S2", "space_group": "C2", "property": "refractive index and optical absorption", "method": {"name": "r²SCAN+rVV10 by independent particles, moved to HSE06's gap, without excitons, local fields, phonons or spin–orbit coupling", "program": "dft", "known_error": "In our tests on 54 crystals with direct gaps over 1.2 eV, it missed the refractive index measured below the gap by 3% on average, while Abbe numbers were about a quarter too high, and absorption near the edge was often only half the measured."}, "notes": ["If p, d or f levels of Au form a band edge, spin–orbit coupling mixes them, which can brighten a weak or forbidden transition, though not one that parity forbids, and can shrink the spread between polarisations.", "The onsets share the error of HSE06's gap. In our tests on 150 semiconductors to which it gave 1 to 4 eV, HSE06 missed the measured gap by 0.3 eV on average, and was up to about 1 eV too narrow in ionic ones.", "Coordinates of k are in the reciprocal axes of the conventional cell."], "caution": "Some of these results are doubtful; see the notes after them.", "values": {"refractive_index_at_long_wavelengths": 2.64, "electronic_permittivity": 6.95, "refractive_index_at_589_nm": 2.9, "refractive_index_at_589_nm_by_polarisation": {"at 30° from a": 2.74, "at 14° from c": 2.96, "along b": 2.99}, "birefringence_at_long_wavelengths": 0.197, "birefringence_at_589_nm": 0.249, "abbe_number": null, "onset_of_direct_absorption_at_1_per_μm_eV": 2.45, "onset_above_band_gap_eV": 1.06, "onset_of_direct_absorption_at_10_per_μm_eV": 2.94, "direct_absorption_at_589_nm_per_μm": 0.36, "efficiency_of_an_ideal_solar_cell_0.5_μm_thick_by_direct_absorption_percent": 12.4}, "structure": {"cell": {"a": 11.365, "b": 6.527, "c": 7.835, "beta": 134.06}, "sites": [["Ba", "2a", 0, 0, 0], ["Au", "4c", 0.1785, 0.01, 0.669], ["Ge", "2b", 0, 0.4956, 0.5], ["Se", "4c", 0.1701, 0.7068, 0.8442], ["S", "4c", 0.1604, 0.3089, 0.489]], "relaxed_in": "r²SCAN+rVV10", "starting_structure": "a calculated one from the Open Quantum Materials Database"}, "ground_state": {"method": "r²SCAN+rVV10", "program": "dft", "energy_above_hull_meV_per_atom": 31, "magnetic_order": "none"}, "notes_on_the_results": {"notes": ["Every transition is moved up by 0.48 eV, which makes the least direct gap 1.40 eV, as in HSE06. That is also its band gap, to within 0.02 eV.", "The transition across r²SCAN+rVV10's least direct gap, at the zone-boundary point k = (1, 0, 0), is weak: its Kane energy 2|p|²/m is 0.10 eV, as a mean over polarisations. The first transition at that point whose mean Kane energy is 1 eV or more lies 1.55 eV higher.", "Direct absorption that is under 1 per μm, but can still matter in a thick piece, begins at the least direct gap of 1.40 eV.", "Some polarisation reaches 1 per μm at 2.37 eV, and at 2.48 eV all of them do, a spread of 0.12 eV. The first polarisation lies at 66° from a and the last at 21° from a, 44° apart.", "Up to 8 eV, the mean ε₂, smoothed by 0.1 eV, has peaks of 8.1 at 4.2 eV and 8.5 at 6.2 eV.", "Light of 589 nm lies above the direct gap, so the index there is the real part of a complex one, which we haven't tested and which can change fast with the wavelength. The mean index rises by 0.3066 from 656 to 486 nm, for an Abbe number of 6.2, which doesn't count, since the crystal absorbs at or near those wavelengths.", "Sunlight (AM1.5G) offers 33.2 mA/cm² above the band gap of 1.39 eV, of which a film 500 nm thick on a mirror, with no reflection at its front, absorbs 12.6. With only the radiative loss of a perfect absorber with that gap, a film's efficiency would be 12.4%.", "The remaining notes are on the crystal's structure and ground state.", "At its size, the gap in r²SCAN+rVV10 is typically 20 to 40% too narrow, by our tests, and can be under half the real one."]}, "run_times": {"this_property": ["HSE06 single point with band energies (8 atoms, 4×4×4 k-mesh, bands at 2 k-points): 27 s on 16 vCPUs (AMD EPYC).", "r²SCAN+rVV10 single point with independent-particle optics (8 atoms, 180 k-points, 97 bands, k·p interpolation between the k-points): 92 s on 4 vCPUs (AMD EPYC).", "r²SCAN+rVV10 single point with independent-particle optics (8 atoms, 180 k-points, 1 k-point for the optics, 18 empty bands): 56 s on 4 vCPUs (AMD EPYC).", "Together these used 17 vCPU-minutes."]}}